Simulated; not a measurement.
{"formula": "Nb3Cr2Ru", "space_group": "P4/mmm", "property": "relaxed structure and formation energy", "method": {"name": "r²SCAN", "program": "dft", "known_error": "On magnetic metals in our tests, it missed measured formation enthalpies by 0.08 eV per atom and volumes by 2% on average. Its competing phases and elements may have used any of our builds. Put on one zero, their energies agreed within 0.13 meV per atom in nine of ten, but about one magnetic run in fifty ended in another state."}, "notes": ["A learned potential took the relaxation's first steps, and DFT finished it. No distortion of lower symmetry was looked for, except any that an order of spins or orbitals brings, so the crystal may be unstable against one.", "The hull is built from a list of measured and predicted phases of these elements, in the same method. Most of those were relaxed by a learned potential and then loosely by DFT, which in a few left the potential's cell as it was.", "In our tests the cohesive energies of 22 transition metals missed by 0.4 eV per atom on average, and a compound carries its elements' errors in proportion.", "The states at the Fermi level are averaged over about 0.1 eV.", "A label such as Nb1 counts that element's sites, in the structure's order.", "The formation energy is relative to bcc Nb, antiferromagnetic bcc Cr and hcp Ru.", "Our list of phases has no other structure of this formula, so none was compared.", "r²SCAN puts the magnetic metals Cr, Fe and Co too low in energy beside many of their compounds, so one that has been made can seem unstable, most of all where that element is among its competing phases. In our tests, the formation energies of CoSb, Co₂P, Zr₂Co, HfCo₂, FeGe, FeSi and Cr₃Si lay about 0.1 to 0.2 eV per atom above measured ones, but those of Pt's alloys with Cr or Fe (CrPt₃, FePt, FePt₃ and Fe₃Pt) lay about as far below.", "r²SCAN can give a metal moments that are too large, or that the real one lacks, and can choose the wrong order."], "values": {"formation_energy_eV_per_atom": -0.053, "energy_above_hull_meV_per_atom": 111, "cohesive_energy_eV_per_atom": 5.48, "band_gap_eV": 0.0, "states_at_fermi_level_per_eV_per_atom": 0.47, "unenhanced_sommerfeld_coefficient_mJ_per_K2_per_mol_of_atoms": 1.12, "density_g_per_cm3": 8.85, "volume_Å3_per_atom": 15.13, "magnetic_order": "ferromagnetic", "kind_of_order_is_decided_in_this_method": true, "net_moment_μB_per_formula_unit": 0.77, "dimensions_of_bonding": 3, "is_polar": false, "nearest_neighbours_Å": {"Nb–Cr": 2.66, "Nb–Ru": 2.74}, "neighbours": {"Nb1": "8 Cr at 2.70 Å and 6 Nb (2 at 3.06 and 4 at 3.11 Å)", "Nb2": "4 Cr at 2.66 Å, 4 Ru at 2.74 Å and 6 Nb (1 at 3.06, 4 at 3.11 and 1 at 3.26 Å)", "Cr": "8 Nb (4 at 2.66 and 4 at 2.70 Å), 5 Cr (4 at 3.11 and 1 at 3.13 Å) and 1 Ru at 3.13 Å", "Ru": "8 Nb at 2.74 Å, 4 Ru at 3.11 Å and 2 Cr at 3.13 Å"}, "lowest_mixture_of_other_formulas": [{"formula": "Nb3Ru", "space_group": "P4/mmm", "share_of_atoms": 0.667, "formation_energy_eV_per_atom": -0.247, "structure_is_from": "OQMD"}, {"formula": "Cr", "share_of_atoms": 0.333}], "energy_above_that_mixture_meV_per_atom": 111}, "structure": {"cell": {"a": 3.111, "c": 9.38}, "sites": [["Nb", "1a", 0, 0, 0], ["Nb", "2g", 0, 0, 0.3262], ["Cr", "2h", 0.5, 0.5, 0.1667], ["Ru", "1d", 0.5, 0.5, 0.5]], "relaxed_in": "r²SCAN", "before_relaxation": {"source": "a guess, made by putting other elements into a known structure and scaling its cell", "space_group": "P4/mmm", "cell": {"a": 3.095, "c": 9.353}, "sites": [["Nb", "1a", 0, 0, 0], ["Nb", "2g", 0, 0, 0.3233], ["Cr", "2h", 0.5, 0.5, 0.1647], ["Ru", "1d", 0.5, 0.5, 0.5]]}}, "run_times": {"relaxation_and_ground_state": ["The learned potential PET-OMat, first guess at the structure, which DFT may not use (6 atoms): 9 s on 4 vCPUs (AMD EPYC).", "r²SCAN single point, 6 runs (spin-polarised): from 15 s (6 atoms, 128 k-points) to 77 s (12 atoms, 294 k-points, light settings) on 4 vCPUs (AMD EPYC), summing to 4.8 min.", "r²SCAN single point, 7 runs (spin-polarised, light settings): from 23 s (12 atoms, 243 k-points) to 1.9 min (12 atoms, 300 k-points) on 16 vCPUs (AMD EPYC), summing to 7.5 min.", "r²SCAN relaxation (6 atoms, 392 k-points, spin-polarised, 6 steps): 25 s on 4 vCPUs (AMD EPYC).", "r²SCAN relaxation, 5 runs (spin-polarised): from 10 s (6 atoms, 968 k-points, 4 steps) to 26 s (12 atoms, 484 k-points, 5 steps) on 16 vCPUs (AMD EPYC), summing to 85 s.", "r²SCAN single point, 15 runs: from 7 s (6 atoms, 486 k-points, light settings) to 31 s (12 atoms, 324 k-points, spin-polarised, light settings) on 4 vCPUs (AMD EPYC), summing to 4.8 min.", "r²SCAN single point, 3 runs (12 atoms, spin-polarised): from 14 s (484 k-points) to 28 s (400 k-points, light settings) on 16 vCPUs (AMD EPYC), summing to 58 s.", "r²SCAN single point with band energies (6 atoms, 968 k-points, bands at 234 k-points, spin-polarised): 13 s on 16 vCPUs (AMD EPYC).", "Together these used 3.4 vCPU-hours."]}}